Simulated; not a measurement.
{"formula": "CuCrVS4", "space_group": "Imma", "property": "Bader charges", "method": {"name": "r²SCAN, with Bader's analysis of the density", "program": "our DFT code", "known_error": "In our tests on over 100 crystals, our DFT code's and VASP's mean charges of an element differed by 0.01 e in the median, and by about 0.3 e at most, in perchlorates, where our DFT code's match a calculation with all the electrons."}, "notes": ["A Bader charge is not an oxidation state: in a salt it's usually smaller, and in an alloy it also counts how the atoms share the space.", "Our own script averages the atoms' charges, and gives any maximum of the density on a bond between two like atoms of a non-metal or metalloid to those atoms.", "Electrons between the atoms, as in an electride, count as an atom's unless the density has a maximum there.", "The remaining notes are on the crystal's structure and ground state.", "Without a U, r²SCAN can turn an insulating sulfide or selenide with moments into a metal, as r²SCAN did GaV₄S₈ in our tests, though most such metals had no gap in HSE06 either.", "r²SCAN can give a metal moments that are too large, or that the real one lacks, and can choose the wrong order."], "values": {"mean_charges_e": {"Cu": 0.64, "Cr": 1.38, "V": 1.58, "S": -0.9}, "mean_basin_volumes_Å3": {"Cu": 13.2, "Cr": 9.6, "V": 9.2, "S": 21.9}}, "structure": {"cell": {"a": 6.824, "b": 7.038, "c": 9.947}, "sites": [["Cu", "4e", 0, 0.25, 0.6269], ["Cr", "4a", 0, 0, 0], ["V", "4c", 0.25, 0.25, 0.25], ["S", "8h", 0, 0.0108, 0.242], ["S", "8i", 0.2375, 0.25, 0.0089]], "relaxed_in": "r²SCAN", "starting_structure": "a calculated one from the Materials Project"}, "ground_state": {"method": "r²SCAN", "program": "our DFT code", "energy_above_hull_meV_per_atom": 4, "magnetic_order": "ferromagnetic"}, "run_times": {"this_property": ["Our DFT code, r²SCAN single point with Bader charges (14 atoms, 384 k-points, spin-polarised): 71 s on 16 vCPUs (Intel Xeon)."]}}